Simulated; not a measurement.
{"formula": "Sb", "space_group": "R-3m", "property": "one free layer's structure and bands, and the energy to peel it off the crystal", "method": {"name": "r²SCAN+rVV10, with HSE06 for the gap that is marked so", "program": "dft", "known_error": "In our tests its exfoliation energies lay within the wide scatter of measurements for three crystals and 35% under the one measurement for a fourth, the gaps of 11 monolayers were on average a fifth narrower than tunnelling spectra give on a substrate (which itself narrows them), and the ionisation energies of three dichalcogenides were within 0.15 eV of the usual values on a substrate, so that with the narrow gaps their affinities came out 0.4 to 0.6 eV too large, while wide-gap BN's ionisation energy was 1.5 eV too small. Those tests were all without HSE06."}, "notes": ["Energies are for each Å² that the layer has in the crystal.", "The layer's other figures leave out spin–orbit coupling.", "The layer was relaxed with about 14 Å of vacuum between its images, keeping its symmetry, and wasn't tested for distortions or unstable vibrations. Its cell is converged to about 0.3% by its stress, with any steps made between relaxations in fixed cells.", "The space group and the ground state are the bulk crystal's, as are the sizes of the errors in the later notes, though their warnings about the method hold for the layer too."], "caution": "Some of these results are doubtful; see the notes after them.", "values": {"exfoliation_energy_meV_per_Å2": 23.4, "exfoliation_energy_meV_per_atom": 190, "exfoliation_energy_without_relaxing_the_layer_meV_per_Å2": 32.5, "layer_band_gap_eV": 1.51, "layer_gap_is_direct": false, "layer_least_direct_gap_eV": 2.09, "layer_valence_top_at": "Γ", "layer_conduction_bottom_at": "a point 0.6 of the way from Γ to M", "layer_band_gap_hse06_eV": 1.76, "layer_band_gap_with_spin_orbit_eV": 1.23, "layer_ionisation_energy_eV": 5.07, "layer_electron_affinity_eV": 3.56, "layer_magnetic_order": "none", "layer_thickness_between_outermost_nuclei_Å": 1.62, "layer_strain_when_freed_percent": -5.9, "layer_spacing_in_the_crystal_Å": 3.78, "shortest_contact_between_layers_Å": 3.38}, "structure": {"free_layer": {"layer_group_in_its_standard_setting": "p-3m1", "cell": {"a": 4.073, "b": 4.073, "gamma": 120.0}, "columns": ["element", "x", "y", "height_Å"], "atoms": [["Sb", 0.3333, 0.6667, -0.811], ["Sb", 0.6667, 0.3333, 0.811]], "relaxed_in": "r²SCAN+rVV10"}, "bulk_crystal": {"cell": {"a": 4.328, "c": 11.342}, "sites": [["Sb", "6c", 0, 0, 0.2333]], "relaxed_in": "r²SCAN+rVV10", "starting_structure": "a measured one from the Crystallography Open Database"}}, "ground_state": {"method": "r²SCAN+rVV10", "program": "dft", "energy_above_hull_meV_per_atom": 0, "magnetic_order": "none"}, "notes_on_the_results": {"notes": ["Where the edges lie is less sure than the gap, since other valleys may come close.", "In HSE06, by the DFT code, at the same positions and without spin–orbit coupling, the layer's gap is 1.76 eV, indirect by 0.56 eV. The crystal's gap in HSE06 is zero.", "In the DFT code's r²SCAN+rVV10, the layer's gap is 1.23 eV with spin–orbit coupling and 1.51 eV without.", "The shortest contact between the crystal's layers is Sb–Sb, which may be partly a chemical bond, unlike those in the van der Waals crystals of our tests."]}, "run_times": {"this_property": ["r²SCAN+rVV10 single point, 10 runs (2 atoms): from 5 s (36 k-points, cell with vacuum) to 20 s (3,042 k-points) on 4 vCPUs, summing to 1.8 min.", "r²SCAN+rVV10 single point (2 atoms, 3,042 k-points): 13 s on 16 vCPUs (AMD EPYC).", "r²SCAN+rVV10 relaxation in a fixed cell, 5 runs (2 atoms, 169 k-points, cell with vacuum): from 20 s to 43 s (both of those: 4 steps) on 4 vCPUs, summing to 2.1 min.", "r²SCAN+rVV10 single point with band energies, 4 runs (2 atoms, 36 k-points, cell with vacuum): from 7 s to 13 s (both of those: bands at 60 k-points) on 4 vCPUs, summing to 36 s.", "HSE06 single point with band energies, 2 runs (2 atoms): 21 s (7×7×7 k-mesh, bands at 10 k-points) and 30 s (72 k-points, bands at 3 k-points, cell with vacuum) on 16 vCPUs.", "r²SCAN+rVV10+SOC single point with band energies (2 atoms, 36 k-points, bands at 10 k-points, cell with vacuum): 18 s on 4 vCPUs (AMD EPYC).", "r²SCAN+rVV10+SOC single point with band energies (2 atoms, 36 k-points, with a search for the band edges, cell with vacuum): 21 s on 16 vCPUs (AMD EPYC).", "Together these used 42 vCPU-minutes."]}}